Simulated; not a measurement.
{"formula": "Co3Mn5O16", "space_group": "Cm", "property": "refractive index and optical absorption", "method": {"name": "r²SCAN+U by independent particles, moved to HSE06's gap, without excitons, local fields, phonons or spin–orbit coupling", "program": "dft", "known_error": "We have no test on magnets, and in our tests on 54 other crystals with direct gaps over 1.2 eV, it missed the refractive index measured below the gap by 3% on average."}, "notes": ["In a magnet one shift for all transitions is crude, and those within an ion's own shell, which colour many such crystals, are missing.", "The onsets share the error of HSE06's gap. In our tests on 44 magnetic insulators of 3d metals, HSE06 missed the measured gap, mostly an edge of absorption, by 0.7 eV on average, and was usually too wide.", "Coordinates of k are in the reciprocal axes of the conventional cell.", "The remaining notes are on the crystal's structure and ground state.", "In our tests on oxides, the gap in r²SCAN with a U missed measured ones by 0.5 eV on average, and was about as often too wide as too narrow.", "r²SCAN+U can choose the wrong magnetic order, or give one to a crystal that really has none."], "structure": {"cell": {"a": 9.689, "b": 5.611, "c": 8.643, "beta": 90.84}, "sites": [["Co", "2a", 0, 0, 0], ["Co", "4b", 0.0829, 0.2509, 0.4989], ["Mn", "2a", 0.3337, 0, 0.4943], ["Mn", "2a", 0.5001, 0, 0.224], ["Mn", "2a", 0.8333, 0, 0.7216], ["Mn", "4b", 0.2505, 0.2509, 0.9951], ["O", "2a", 0.0016, 0, 0.6021], ["O", "2a", 0.1652, 0, 0.3876], ["O", "2a", 0.1658, 0, 0.8871], ["O", "2a", 0.334, 0, 0.1081], ["O", "2a", 0.4996, 0, 0.6076], ["O", "2a", 0.6467, 0, 0.3727], ["O", "2a", 0.6858, 0, 0.8638], ["O", "2a", 0.8329, 0, 0.1076], ["O", "4b", 0.0827, 0.2486, 0.1058], ["O", "4b", 0.2488, 0.2503, 0.6059], ["O", "4b", 0.409, 0.2814, 0.8679], ["O", "4b", 0.428, 0.2224, 0.3668]], "relaxed_in": "r²SCAN+U (U = 2.3 eV on Co and 1.7 eV on Mn)", "starting_structure": "a calculated one from the Materials Project"}, "values": {"refractive_index_at_long_wavelengths": 2.71, "electronic_permittivity": 7.35, "refractive_index_at_589_nm": 2.96, "refractive_index_at_589_nm_by_polarisation": {"at 24° from c": 2.84, "along b": 3.02, "at 25° from a": 3.02}, "birefringence_at_long_wavelengths": 0.146, "birefringence_at_589_nm": 0.187, "abbe_number": null, "onset_of_direct_absorption_at_1_per_μm_eV": 2.8, "onset_above_band_gap_eV": 0.31, "onset_of_direct_absorption_at_10_per_μm_eV": 3.06, "direct_absorption_at_589_nm_per_μm": 0, "efficiency_of_an_ideal_solar_cell_0.5_μm_thick_by_direct_absorption_percent": 8.6}, "ground_state": {"method": "r²SCAN+U", "program": "dft", "energy_above_hull_meV_per_atom": 99, "magnetic_order": "ferrimagnetic"}, "notes_on_the_results": {"notes": ["Every transition is moved up by 1.18 eV, which makes the least direct gap 2.56 eV, as in HSE06. The band gap in HSE06 is 2.49 eV, and without phonons nothing is absorbed between the two.", "The transition across r²SCAN+U's least direct gap, at the zone-boundary point k = (1, 0, 0), is weak: its Kane energy 2|p|²/m is 0.04 eV, as a mean over polarisations. The first transition at that point whose mean Kane energy is 1 eV or more lies 1.41 eV higher.", "Some polarisation reaches 1 per μm at 2.57 eV, and at 2.87 eV all of them do, a spread of 0.30 eV. The first polarisation lies along b and the last at 35° from a, 90° apart. In between, the strongest absorption falls back to 1.6 per μm, at 2.76 eV.", "Up to 10 eV, the mean ε₂, smoothed by 0.1 eV, has a peak of 10 at 4.6 eV.", "The mean index rises by 0.2810 from 656 to 486 nm, for an Abbe number of 7.0, which doesn't count, since the crystal absorbs at or near those wavelengths.", "Sunlight (AM1.5G) offers 6.3 mA/cm² above the band gap of 2.49 eV, of which a film 500 nm thick on a mirror, with no reflection at its front, absorbs 4.3 by direct transitions. With only the radiative loss of a perfect absorber with that gap, a film's efficiency would be 8.6%."]}, "run_times": {"this_property": ["HSE06 single point with band energies (24 atoms, 36 k-points, bands at 3 k-points, spin-polarised): 2.0 min on 16 vCPUs (AMD EPYC).", "r²SCAN+U single point with independent-particle optics (24 atoms, 196 k-points, 210 bands, k·p interpolation between the k-points, spin-polarised): 4.9 min on 16 vCPUs (AMD EPYC).", "r²SCAN+U single point with independent-particle optics (24 atoms, 196 k-points, 1 k-point for the optics, 70 empty bands, spin-polarised): 3.1 min on 16 vCPUs (AMD EPYC).", "Together these used 2.7 vCPU-hours."]}}